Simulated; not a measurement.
{"formula": "Ni3AuGe6", "space_group": "R-3m", "property": "optical response and colour of a metal", "method": {"name": "r²SCAN", "program": "dft", "known_error": "In our tests on 21 metals, its reflectance near 633 nm missed the measured one by 4 percentage points in the median, but by 19 to 28 in copper, TiN and AuAl₂, and in an earlier test by 38 in VN."}, "notes": ["The spectrum is that of independent particles, without local fields or spin–orbit coupling. The free electrons' damping isn't calculated, but taken as 0.1 eV. The transitions between bands are smeared by 0.1 eV, and their lifetimes, which would smooth peaks and dips, are left out.", "A reflectance is a flat surface's at normal incidence, and the colour is that of its mirror reflection in daylight. They and ε are means over polarisations. The film is free-standing and has that mean ε, and the sunlight is AM1.5G. The sphere is far smaller than the wavelength, and a value for a range is a mean over photon energy. The dip is the lowest clear local minimum from 390 to 750 nm, and its place is only rough.", "The lowest plasmon is taken as the first energy at which ε₁ rises through zero with an ε₂ under 2, or under 5 if that zero is sharp. The strongest peak of energy loss can lie far higher. Over 8 eV ε₁ often grazes zero, so the plasmon can be many eV wide, and another zero could have counted. Its energy hasn't been tested against measurement."], "structure": {"cell": {"a": 3.92, "c": 35.354}, "sites": [["Ni", "3a", 0, 0, 0], ["Ni", "6c", 0, 0, 0.4267], ["Au", "3b", 0, 0, 0.5], ["Ge", "6c", 0, 0, 0.0702], ["Ge", "6c", 0, 0, 0.211], ["Ge", "6c", 0, 0, 0.3585]], "relaxed_in": "r²SCAN", "starting_structure": "a guess, made by putting other elements into another crystal's structure, and relaxing or resizing it with learned potentials"}, "values": {"unscreened_plasma_energy_of_free_electrons_eV": 5.37, "least_unscreened_plasma_energy_over_polarisations_eV": 3.57, "polarisation_of_plasmon_and_onset": "across c", "lowest_plasmon_eV": 17.45, "interband_onset_eV": null, "reflectance_percent": {"450 nm": 59, "550 nm": 60, "633 nm": 61, "650 nm": 62}, "permittivity_at_633_nm": {"ε1": -2.8, "ε2": 27}, "dip_in_reflectance": {"wavelength_nm": 580, "reflectance_percent": 58}, "interband_ε2": {"0.5 eV": 68, "0.75 eV": 41, "1 eV": 31, "1.25 eV": 31, "1.5 eV": 31, "2 eV": 26, "3 eV": 19, "5 eV": 10}, "plasmonic_quality_−ε1/ε2_at_633_nm": 0.1, "colour_CIELAB": {"L*": 82, "a*": -2, "b*": 1, "C*": 2}, "sunlight_absorbed_by_an_opaque_piece_percent": 36, "daylight_through_a_10_nm_film_percent": 16, "width_of_hyperbolic_range_eV": 0.0, "absorption_of_a_small_sphere_in_water_um2_per_um3": {"400 to 700 nm": 12, "700 to 1350 nm": 4.1}, "mean_interband_ε2_from_800_to_2500_nm": 38}, "ground_state": {"method": "r²SCAN", "program": "dft", "energy_above_hull_meV_per_atom": 37, "magnetic_order": "none"}, "notes_on_the_results": {"notes": ["The free electrons' plasma energy is 5.37 eV (6.1 across c and 3.6 along c). The plasmon is given for light polarised across c, where the crystal conducts best. With the transitions between bands, the lowest plasmon lies at 17.45 eV, where that polarisation's ε₁ rises through zero and ε₂, with the free electrons' part, is 0.59.", "For light polarised across c, the ε₂ of the transitions between bands is already over 1 at 0.3 eV, the lowest energy that is looked at, so no onset is given. A clear window, in which it stays under 1 just above the plasmon, is looked for only where the plasmon lies under 5 eV.", "At 633 nm, by axis, ε is −5.1 + 24i across c and 2.0 + 34i along c.", "The absorption of a small sphere of it in water has no strong, clear peak between 0.5 and 5 eV, but rises to 53 μm² per μm³ by 5 eV. The sphere's plasmon needs ε₁ near −3.5 and a small ε₂.", "From 0.84 eV to 2.19 eV, ε₁ is negative for one polarisation and positive for another. But to count as hyperbolic it has to be larger in size than ε₂ in both, and no such range is 0.05 eV wide. Within that stretch it comes nearest at 1.12 eV, where ε is −15 + 35i across c and 13 + 30i along c."]}, "run_times": {"this_property": ["r²SCAN single point with independent-particle optics (10 atoms, 432 k-points, 143 bands, k·p interpolation between the k-points): 1.8 min on 4 vCPUs (AMD EPYC)."]}}